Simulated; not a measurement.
{"formula": "Rb3BrF2", "space_group": "Immm", "property": "Bader charges", "method": {"name": "r²SCAN+rVV10, with Bader's analysis of the density", "program": "our DFT code", "known_error": "In our tests on over 100 crystals, our DFT code's and VASP's mean charges of an element differed by 0.01 e in the median, and by about 0.3 e at most, in perchlorates, where our DFT code's match a calculation with all the electrons."}, "notes": ["A Bader charge is not an oxidation state: in a salt it's usually smaller, and in an alloy it also counts how the atoms share the space.", "Our own script averages the atoms' charges, and gives any maximum of the density on a bond between two like atoms of a non-metal or metalloid to those atoms.", "The remaining notes are on the crystal's structure and ground state.", "The gap of a halide in r²SCAN+rVV10 is typically 25 to 35% too narrow, by our tests."], "structure": {"cell": {"a": 4.427, "b": 5.507, "c": 14.106}, "sites": [["Rb", "2a", 0, 0, 0], ["Rb", "4j", 0.5, 0, 0.3007], ["Br", "2c", 0.5, 0.5, 0], ["F", "4i", 0, 0, 0.1898]], "relaxed_in": "r²SCAN+rVV10", "starting_structure": "a calculated one from the Alexandria database"}, "values": {"mean_charges_e": {"Rb": 0.87, "Br": -0.83, "F": -0.88}, "mean_basin_volumes_Å3": {"Rb": 27.5, "Br": 46.6, "F": 19.1}}, "ground_state": {"method": "r²SCAN+rVV10", "program": "our DFT code", "energy_above_hull_meV_per_atom": 27, "magnetic_order": "none"}, "notes_on_the_results": {"notes": ["The basins leave out 3% of the cell, where the density is under 0.001 electrons per bohr³."]}, "run_times": {"this_property": ["Our DFT code, r²SCAN+rVV10 single point with Bader charges (6 atoms, 240 k-points): 17 s on 4 vCPUs (Intel Xeon)."]}}